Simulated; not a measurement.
{"material": "Pb(111) on Ti₂N(110) (anti-rutile structure)", "family": "metal films on conducting carbides and nitrides", "design": {"metal": "Pb(111)", "substrate": "Ti2N(110)"}, "interface": "Pb(111) on Ti₂N(110) (anti-rutile structure)", "metal_structure": "fcc", "model": "A clean film on a clean face, at 0 K. It is strained to a common cell with at least six of its atoms to a layer, and never to a smaller one or a multiple of that, even where the two lattices match, so it usually meets the face at many different sites. The work of adhesion is the work to part them, or twice the metal's surface energy if that is less. The contact angle follows from it by the Young–Dupré equation.", "method": "r²SCAN+rVV10 with PAW at 450 eV, in the DFT code. The learned potential PET-MAD searched for the face's reconstruction and the film's placing, and DFT relaxed the lowest that it found, with the ceramic's lower half held and the film's outer layers rigid. There is no dipole correction. Each material's crystal and surface energy, and an insulator's band edges, were calculated once beforehand, and aren't among this design's timed runs.", "check_against_measurements": {"summary": "The work of adhesion was compared with published wetting, mostly read at second hand (Samsonov 1980, Xiao 1996, Nicholas 1998, Frage 2002, and others). Nearly all is of liquid drops, whose works were divided by 0.78, the median ratio of the liquids' measured tensions to the calculated surface energies. Only six pairs on these crystals were scored, too few for a verdict. Changes between Ag, Cu, Co and Ni on TiN were 0.89 J/m² off, against 1.68 for predicting none. The one change of substrate was 2.7 J/m² off, against a single doubtful angle for Co on ZrN, so the least change is supported only for a change of metal. On TiN and TiC, Ag, Cu, Co and Sn came out 0.5 to 1.2 J/m² too high. Pairs that reacted in the laboratory or were disputed were left out, though some are allowed here, such as Co on TiC. The angle was not scored, and the height is unchecked. Those six are all on the rock salt structure. Two that were found later, Cu on Mo₂C and Ag on Ti₂SnC, were missed by 0.1 and 0.2 J/m². The second was calculated to wet fully, so its value is just twice silver's surface energy. The other structures are unchecked, as are films of Sb, Bi and compounds.", "properties": {"work of adhesion": {"bar": "missed, with an error in a change of 1.30 J/m² where at most 0.45 was allowed, on 4 independent changes where 8 were needed", "least_change_taken_as_resolved": "1.5 J/m²"}}}, "caution": "Some of these results are doubtful; see the notes after them.", "work_of_adhesion_J_per_m2": 0.93, "work_to_part_J_per_m2": 2.28, "work_to_part_before_sides_relax_J_per_m2": 2.61, "work_to_part_by_PET_MAD_J_per_m2": 1.95, "given_back_as_sides_relax_J_per_m2": {"film": 0.28, "ceramic": 0.05}, "contact_angle_degrees": 0, "metal_surface_energy_J_per_m2": 0.47, "ceramic_surface_energy_mean_of_both_faces_J_per_m2": 2.87, "first_layer_above_highest_ceramic_atom_angstrom": 1.84, "first_layer_to_nearest_ceramic_atom": {"Pb–Ti": {"least_angstrom": 2.9, "mean_angstrom": 2.97, "film_atoms": 10, "film_atoms_near_the_least": 10, "near_means_within_angstrom": 0.35}, "Pb–N": {"least_angstrom": 3.41, "mean_angstrom": 3.63, "film_atoms": 10, "film_atoms_near_the_least": 8, "near_means_within_angstrom": 0.35}}, "in_the_top_angstrom_of_a_cell_of_the_bare_face": "1 Ti", "area_angstrom2": 105.1, "film_principal_strains": [0.0536, -0.0612], "angle_as_laid_between_film_shortest_in_plane_bond_and_face_shortest_repeat_degrees": 24.8, "k_mesh": [4, 2, 1], "crystals": ["Ti₂N is indexed in P42/mnm, with a = 4.925 Å, c = 3.019 Å, as DFT relaxed it. It started from the Crystallography Open Database's entry 1100031, which PET-MAD relaxed first."], "structure_relaxed_by_PET_MAD": {"cell_angstrom": [[-6.965, 0.0, 0.0], [0.0, -15.093, 0.0], [0.0, 0.0, 31.559]], "elements": ["Ti", "Ti", "Ti", "Ti", "Ti", "N", "N", "N", "N", "N", "Ti", "Ti", "Ti", "Ti", "Ti", "Ti", "Ti", "Ti", "Ti", "Ti", "N", "N", "N", "N", "N", "Ti", "Ti", "Ti", "Ti", "Ti", "Ti", "Ti", "Ti", "Ti", "Ti", "Ti", "Ti", "Ti", "Ti", "Ti", "Ti", "Ti", "Ti", "Ti", "Ti", "N", "N", "N", "N", "N", "N", "N", "N", "N", "N", "Ti", "Ti", "Ti", "Ti", "Ti", "Ti", "Ti", "Ti", "Ti", "Ti", "N", "N", "N", "N", "N", "Ti", "Ti", "Ti", "Ti", "Ti", "Ti", "Ti", "Ti", "Ti", "Ti", "N", "N", "N", "N", "N", "Ti", "Ti", "Ti", "Ti", "Ti", "Pb", "Pb", "Pb", "Pb", "Pb", "Pb", "Pb", "Pb", "Pb", "Pb", "Pb", "Pb", "Pb", "Pb", "Pb", "Pb", "Pb", "Pb", "Pb", "Pb", "Pb", "Pb", "Pb", "Pb", "Pb", "Pb", "Pb", "Pb", "Pb", "Pb", "Pb", "Pb", "Pb", "Pb", "Pb", "Pb", "Pb", "Pb", "Pb", "Pb"], "positions_angstrom": [[-3.482, -12.077, 5.5], [-3.482, -9.058, 5.5], [-3.482, -6.04, 5.5], [-3.482, -3.021, 5.5], [-3.482, -0.002, 5.5], [-3.484, -10.567, 6.791], [-3.484, -7.548, 6.791], [-3.484, -4.53, 6.791], [-3.484, -1.511, 6.791], [-3.484, -13.586, 6.791], [-5.59, -10.567, 6.793], [-5.59, -7.548, 6.793], [-5.59, -4.53, 6.793], [-5.59, -1.511, 6.793], [-5.59, -13.586, 6.793], [-1.378, -10.567, 6.791], [-1.378, -7.548, 6.791], [-1.378, -4.53, 6.791], [-1.378, -1.511, 6.791], [-1.378, -13.585, 6.791], [-0.001, -12.076, 6.722], [-0.001, -9.058, 6.722], [-0.001, -6.039, 6.722], [-0.001, -3.02, 6.722], [-0.001, -0.002, 6.722], [-3.483, -12.076, 8.202], [-3.483, -9.057, 8.202], [-3.483, -6.038, 8.202], [-3.483, -3.02, 8.202], [-3.483, -0.001, 8.202], [-0.001, -12.075, 8.864], [-0.001, -9.056, 8.864], [-0.001, -6.037, 8.864], [-0.001, -3.019, 8.864], [-0.001, -0.0, 8.864], [-2.067, -10.565, 10.272], [-2.067, -7.546, 10.272], [-2.067, -4.528, 10.272], [-2.067, -1.509, 10.272], [-2.067, -13.584, 10.272], [-4.898, -10.565, 10.272], [-4.898, -7.546, 10.272], [-4.898, -4.528, 10.272], [-4.898, -1.509, 10.272], [-4.898, -13.584, 10.272], [0.0, -10.565, 10.272], [0.0, -7.546, 10.272], [0.0, -4.528, 10.272], [0.0, -1.509, 10.272], [0.0, -13.584, 10.272], [-3.482, -12.074, 10.272], [-3.482, -9.056, 10.272], [-3.482, -6.037, 10.272], [-3.482, -3.019, 10.272], [-3.482, 0.0, 10.272], [0.0, -12.074, 11.666], [-0.001, -9.055, 11.663], [0.003, -6.035, 11.669], [-0.005, -3.018, 11.674], [0.006, 0.0, 11.674], [-3.484, -12.076, 12.353], [-3.485, -9.056, 12.352], [-3.487, -6.038, 12.356], [-3.48, -3.019, 12.36], [-3.49, -0.003, 12.36], [-3.476, -10.563, 13.79], [-3.502, -7.545, 13.792], [-3.479, -4.528, 13.791], [-3.488, -1.508, 13.798], [-3.495, -13.583, 13.788], [-5.584, -10.562, 13.707], [-5.601, -7.546, 13.758], [-5.583, -4.527, 13.726], [-5.59, -1.511, 13.745], [-5.598, -13.582, 13.776], [-1.374, -10.562, 13.746], [-1.394, -7.546, 13.716], [-1.376, -4.528, 13.763], [-1.384, -1.507, 13.754], [-1.388, -13.582, 13.716], [-0.002, -12.073, 13.747], [-0.005, -9.052, 13.743], [-0.004, -6.038, 13.756], [-0.006, -3.015, 13.769], [-0.002, -0.003, 13.766], [-3.489, -12.073, 15.141], [-3.494, -9.052, 15.141], [-3.474, -6.035, 15.152], [-3.508, -3.017, 15.16], [-3.471, 0.007, 15.161], [-12.599, -19.746, 16.822], [-8.872, -19.679, 17.209], [-8.159, -22.772, 16.768], [-11.619, -22.683, 17.424], [-9.351, -25.674, 17.444], [-8.224, -28.566, 16.782], [-12.773, -25.573, 16.716], [-11.916, -28.604, 17.233], [-8.717, -16.561, 17.142], [-12.3, -16.611, 17.047], [-13.568, -16.528, 20.075], [-10.105, -16.465, 20.183], [-8.248, -19.468, 20.322], [-11.722, -19.397, 19.992], [-9.136, -22.622, 19.988], [-7.054, -25.588, 19.874], [-12.783, -22.497, 20.34], [-10.68, -25.563, 20.353], [-8.705, -28.522, 20.071], [-12.248, -28.566, 20.326], [-7.216, -14.335, 23.198], [-10.698, -14.335, 23.198], [-8.609, -17.354, 23.198], [-12.091, -17.354, 23.198], [-10.002, -20.372, 23.198], [-7.912, -23.391, 23.198], [-13.484, -20.372, 23.198], [-11.395, -23.391, 23.198], [-9.305, -26.41, 23.198], [-12.788, -26.41, 23.198], [-13.716, -18.36, 26.059], [-10.234, -18.36, 26.059], [-8.145, -21.379, 26.059], [-11.627, -21.379, 26.059], [-9.538, -24.397, 26.059], [-7.448, -27.416, 26.059], [-13.02, -24.397, 26.059], [-10.93, -27.416, 26.059], [-8.841, -15.341, 26.059], [-12.324, -15.341, 26.059]]}, "structure_relaxed_by_DFT": {"cell_angstrom": [[-6.965, 0.0, 0.0], [0.0, -15.093, 0.0], [0.0, 0.0, 31.559]], "elements": ["Ti", "Ti", "Ti", "Ti", "Ti", "N", "N", "N", "N", "N", "Ti", "Ti", "Ti", "Ti", "Ti", "Ti", "Ti", "Ti", "Ti", "Ti", "N", "N", "N", "N", "N", "Ti", "Ti", "Ti", "Ti", "Ti", "Ti", "Ti", "Ti", "Ti", "Ti", "Ti", "Ti", "Ti", "Ti", "Ti", "Ti", "Ti", "Ti", "Ti", "Ti", "N", "N", "N", "N", "N", "N", "N", "N", "N", "N", "Ti", "Ti", "Ti", "Ti", "Ti", "Ti", "Ti", "Ti", "Ti", "Ti", "N", "N", "N", "N", "N", "Ti", "Ti", "Ti", "Ti", "Ti", "Ti", "Ti", "Ti", "Ti", "Ti", "N", "N", "N", "N", "N", "Ti", "Ti", "Ti", "Ti", "Ti", "Pb", "Pb", "Pb", "Pb", "Pb", "Pb", "Pb", "Pb", "Pb", "Pb", "Pb", "Pb", "Pb", "Pb", "Pb", "Pb", "Pb", "Pb", "Pb", "Pb", "Pb", "Pb", "Pb", "Pb", "Pb", "Pb", "Pb", "Pb", "Pb", "Pb", "Pb", "Pb", "Pb", "Pb", "Pb", "Pb", "Pb", "Pb", "Pb", "Pb"], "positions_angstrom": [[-3.482, -12.077, 5.5], [-3.482, -9.058, 5.5], [-3.482, -6.04, 5.5], [-3.482, -3.021, 5.5], [-3.482, -0.002, 5.5], [-3.484, -10.567, 6.791], [-3.484, -7.548, 6.791], [-3.484, -4.53, 6.791], [-3.484, -1.511, 6.791], [-3.484, -13.586, 6.791], [-5.59, -10.567, 6.793], [-5.59, -7.548, 6.793], [-5.59, -4.53, 6.793], [-5.59, -1.511, 6.793], [-5.59, -13.586, 6.793], [-1.378, -10.567, 6.791], [-1.378, -7.548, 6.791], [-1.378, -4.53, 6.791], [-1.378, -1.511, 6.791], [-1.378, -13.585, 6.791], [-0.001, -12.076, 6.722], [-0.001, -9.058, 6.722], [-0.001, -6.039, 6.722], [-0.001, -3.02, 6.722], [-0.001, -0.002, 6.722], [-3.483, -12.076, 8.202], [-3.483, -9.057, 8.202], [-3.483, -6.038, 8.202], [-3.483, -3.02, 8.202], [-3.483, -0.001, 8.202], [-0.001, -12.075, 8.864], [-0.001, -9.056, 8.864], [-0.001, -6.037, 8.864], [-0.001, -3.019, 8.864], [-0.001, -0.0, 8.864], [-2.067, -10.565, 10.272], [-2.067, -7.546, 10.272], [-2.067, -4.528, 10.272], [-2.067, -1.509, 10.272], [-2.067, -13.584, 10.272], [-4.898, -10.565, 10.272], [-4.898, -7.546, 10.272], [-4.898, -4.528, 10.272], [-4.898, -1.509, 10.272], [-4.898, -13.584, 10.272], [0.0, -10.565, 10.272], [0.0, -7.546, 10.272], [0.0, -4.528, 10.272], [0.0, -1.509, 10.272], [0.0, -13.584, 10.272], [-3.482, -12.074, 10.272], [-3.482, -9.056, 10.272], [-3.482, -6.037, 10.272], [-3.482, -3.019, 10.272], [-3.482, 0.0, 10.272], [-0.004, -12.074, 11.667], [-0.004, -9.056, 11.666], [-0.001, -6.036, 11.667], [-0.01, -3.018, 11.672], [-0.002, -0.002, 11.671], [-3.48, -12.073, 12.355], [-3.479, -9.055, 12.355], [-3.484, -6.036, 12.356], [-3.47, -3.015, 12.359], [-3.487, -0.003, 12.358], [-3.47, -10.563, 13.772], [-3.493, -7.549, 13.774], [-3.476, -4.525, 13.765], [-3.481, -1.51, 13.776], [-3.491, -13.584, 13.768], [-5.582, -10.564, 13.695], [-5.604, -7.545, 13.754], [-5.585, -4.528, 13.708], [-5.591, -1.508, 13.719], [-5.604, -13.587, 13.764], [-1.358, -10.566, 13.772], [-1.384, -7.541, 13.712], [-1.366, -4.526, 13.759], [-1.369, -1.511, 13.769], [-1.384, -13.583, 13.707], [0.001, -12.074, 13.775], [-0.002, -9.049, 13.768], [-0.002, -6.039, 13.782], [-0.0, -3.018, 13.793], [-0.006, 0.0, 13.788], [-3.497, -12.074, 15.122], [-3.498, -9.059, 15.124], [-3.472, -6.036, 15.123], [-3.506, -3.021, 15.141], [-3.486, -0.001, 15.134], [-12.532, -19.755, 16.741], [-8.721, -19.686, 17.021], [-8.134, -22.805, 16.716], [-11.522, -22.67, 17.421], [-9.397, -25.668, 17.427], [-8.273, -28.551, 16.707], [-12.788, -25.52, 16.669], [-12.036, -28.599, 17.098], [-8.796, -16.56, 17.138], [-12.498, -16.575, 16.825], [-13.569, -16.499, 19.948], [-10.108, -16.438, 20.204], [-8.271, -19.414, 20.153], [-11.763, -19.292, 19.85], [-9.205, -22.611, 19.937], [-7.101, -25.531, 19.81], [-12.874, -22.403, 20.257], [-10.796, -25.514, 20.311], [-8.802, -28.404, 19.987], [-12.271, -28.513, 20.199], [-7.161, -14.366, 23.018], [-10.644, -14.366, 23.018], [-8.554, -17.384, 23.018], [-12.037, -17.384, 23.018], [-9.947, -20.403, 23.018], [-7.858, -23.421, 23.018], [-13.43, -20.403, 23.018], [-11.34, -23.421, 23.018], [-9.251, -26.44, 23.018], [-12.733, -26.44, 23.018], [-13.662, -18.39, 25.878], [-10.18, -18.39, 25.878], [-8.09, -21.409, 25.878], [-11.572, -21.409, 25.878], [-9.483, -24.428, 25.878], [-7.394, -27.446, 25.878], [-12.966, -24.428, 25.878], [-10.876, -27.446, 25.878], [-8.786, -15.372, 25.878], [-12.269, -15.372, 25.878]]}, "work_of_adhesion_is_capped": "The calculated work to part is larger than the metal's own work of cohesion, so the work of adhesion is the latter. The work to part is the interface's, and a margin of under about 0.1 J/m² doesn't settle which would break first.", "notes_on_the_results": {"warnings": ["The first layer's atoms have moved sideways against one another by 0.8 Å in rms, so that layer has turned or rearranged under the rest of the film, and the results are for that structure. In PET-MAD this placing takes 1.95 J/m² to part, against a median of 1.95 for all 16."]}, "run_times": ["search of a film's placings with PET-MAD (130 atoms): 109 s on 16 vCPUs (AMD EPYC).", "r²SCAN+rVV10 relaxation of a slab, 5 runs (40 to 130 atoms): 195 to 461 s each on 16 vCPUs (AMD EPYC, Intel Xeon)."]}